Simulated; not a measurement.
{"formula": "ScCl3", "space_group": "R-3", "property": "relaxed structure and ground state", "method": {"name": "MS2", "program": "VASP 6.6.1", "in_general": "The crystal is relaxed with density functional theory in VASP, a plane-wave PAW code, using MS2, a meta-GGA functional, with spin. DFT starts from a learned potential's guess (PET-MAD or PET-OMat) where that lies near the starting structure, and from the starting structure too where the guess goes far. A few collinear magnetic orders are tried wherever a moment survives, and the relaxation keeps the starting symmetry unless such an order lowers it. All this is at 0 K, for perfectly ordered crystals, without zero-point energy, spin–orbit coupling, a Hubbard U or long-range dispersion forces. VASP gives the energies, forces and stresses, and our own optimiser moves the atoms and the cell, with the stress corrected for the finite cutoff. In our tests, runs on one structure settled in states up to 0.17 eV per atom apart, and volumes were up to 8% too small."}, "values": {"volume_Å3_per_atom": 28.14, "density_g_per_cm3": 2.23, "formation_energy_eV_per_atom": -2.297, "band_gap_eV": 4.39, "least_direct_gap_eV": 4.45, "magnetic_order": "none"}, "structure": {"cell": {"a": 6.429, "c": 18.87}, "sites": [["Sc", "6c", 0, 0, 0.1667], ["Cl", "18f", 0, 0.364, 0.5751]], "relaxed_in": "MS2", "starting_structure": "a measured one from the Crystallography Open Database", "before_relaxation": {"space_group": "R-3", "cell": {"a": 6.378, "c": 17.79}, "sites": [["Sc", "6c", 0, 0, 0.1667], ["Cl", "18f", 0.001, 0.3457, 0.5791]]}}, "measured": ["Measured at 293 K: a = 6.378 Å and c = 17.790 Å (Acta Chemica Scandinavica, 1994; COD 1558410). The relaxed volume is 7.8% larger. In the measured cell, the relaxed fractional coordinates put every atom within 0.14 Å of its measured place."], "notes_on_the_results": {"notes": ["Relaxed ScCl₃: space group R-3, 8 atoms in the primitive cell, 28.14 Å³ per atom, 2.23 g/cm³", "Neighbours: Sc has 6 Cl at 2.49 Å [ScCl₆ octahedron, angles 84 to 95°]. Cl has 2 Sc at 2.49 Å (96° apart). The shortest Sc–Sc distance is 3.71 Å.", "The strongest bonds, judged by their lengths, form layers, and the shortest contact between those is Cl–Cl at 4.02 Å.", "Formation energy: −2.297 eV per atom, from hcp Sc (space group P6_3/mmc, ferromagnetic in MS2, unlike the real metal) and Cl₂ molecules.", "Magnetism: no moments survive from a start with parallel spins.", "Band gap (MS2): 4.39 eV, indirect, from a point near k = (0.24, −0.14, 0.07) to a point near k = (0.57, −0.29, 0.2). The least direct gap is 4.45 eV, at the zone-boundary point k = (0.5, 0, 0.5). Here k is in the reciprocal axes of the conventional cell."]}, "run_times": {"this_calculation": ["VASP, MS2 single point (8 atoms, 25 k-points, spin-polarised, light settings): 89 s on 4 vCPUs (AMD EPYC).", "The learned potential PET-OMat, finite-difference Hessian to precondition DFT's relaxation, 2 runs (8 atoms): 10 to 11 s each on 4 vCPUs (AMD EPYC).", "VASP, MS2 relaxation (8 atoms, 25 k-points, 5 steps): 4.0 min on 4 vCPUs (AMD EPYC).", "VASP, MS2 relaxation (8 atoms, 98 k-points, 3 steps): 2.6 min on 16 vCPUs (AMD EPYC).", "VASP, MS2 single point with band energies (8 atoms, 50 k-points, bands at 134 k-points): 14 min on 4 vCPUs (AMD EPYC).", "Together these used 2.0 vCPU-hours."]}}